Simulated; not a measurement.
{"formula": "GdZnIn", "space_group": "P6_3/mmc", "property": "surface energy and work function", "of": {"face": "(1 0 -1 2)", "termination": "ZnIn, with 2 Gd at 0.45 Å beneath it as cut"}, "method": {"name": "r²SCAN on a slab", "program": "dft", "known_error": "In our r²SCAN tests on four faces of Fe and Ni, work functions were 0.25 to 1.0 eV too low, and Fe's mean surface energy matched measurement; other magnets' are untested."}, "notes": ["The slab was started in the crystal's magnetic order, and no other was tried at the face.", "The surface stress is rough: in our test on one face of a metal, it went from 0.8 to 1.9 N/m with the mesh and the thickness.", "The moments are sizes, for each element's outermost atoms, however deep those lie. Each is within a sphere whose radius is about 0.4 of its atom's shortest bond, so a change in that bond at the face changes the value by that alone.", "The cut breaks 11.8 Gd–In (3.25 Å), 11.8 Gd–Zn (3.25 Å), 3.9 Gd–Gd (3.63 Å) and 3.9 Zn–In (2.70 Å) bonds per nm², for the two new faces together.", "The slab is bare and stoichiometric. A learned potential (PET-OMat, with Tb for Gd) chose its cut and starting positions, from which r²SCAN relaxed it, with its middle held. A reconstruction may have been missed, and no other thickness was tried.", "The remaining notes are on the crystal's structure and ground state.", "A real form can lie above another if it is made at high pressure or temperature. DFT can also misrank two forms, as r²SCAN puts rutile above anatase, and hcp Co above bcc.", "r²SCAN can choose the wrong magnetic order in a metal."], "caution": "Some of these results are doubtful; see the notes after them.", "values": {"surface_energy_J_per_m2": 1.0, "work_function_eV": 3.66, "tensile_surface_stress_averaged_over_directions_N_per_m": 0.5, "outer_atoms_move_out_from_slab_middle_A": {"Zn": -0.41, "In": -0.12}, "moment_within_spheres_of_topmost_atoms_μB": {"Gd": 7.21}, "their_moment_within_spheres_in_the_crystal_μB": {"Gd": 7.28}}, "structure": {"cell": {"a": 4.678, "c": 7.257}, "sites": [["Gd", "2a", 0, 0, 0], ["Zn", "2c", "1/3", "2/3", 0.25], ["In", "2d", "1/3", "2/3", 0.75]], "relaxed_in": "r²SCAN", "starting_structure": "a calculated one from the Materials Project", "slab": {"atoms": 24, "thickness_A": 10.8, "surface_cell": {"a": 4.68, "b": 10.88, "gamma": 90.0}}}, "ground_state": {"method": "r²SCAN", "program": "dft", "energy_above_hull_meV_per_atom": 30, "magnetic_order": "ferromagnetic"}, "notes_on_the_results": {"notes": ["Relaxed in a learned potential, the crystal itself gains a little by distorting, which may have lowered this surface energy by up to 0.07 J/m².", "The remaining notes are on the crystal's structure and ground state.", "The crystal lies 30 meV per atom above another structure of this formula, one from OQMD in space group P6_3mc."]}, "run_times": {"this_property": ["The learned potential PET-OMat, first guess at the structure, which DFT may not use (6 atoms): 9 s on 4 vCPUs (AMD EPYC).", "The learned potential PET-OMat, screening and relaxations of candidate slabs, 3 runs (at most 96 atoms): from 30 s (1 face) to 3.5 min (13 faces) on 16 vCPUs (AMD EPYC), summing to 4.7 min.", "r²SCAN relaxation in a fixed cell, 5 runs (spin-polarised, cell with vacuum): from 27 s (12 atoms, 64 k-points, 5 steps) to 95 s (36 atoms, 20 k-points, 4 steps) on 16 vCPUs (AMD EPYC), summing to 5.1 min.", "r²SCAN single point, 7 runs (spin-polarised): from 32 s (12 atoms, 144 k-points, cell with vacuum) to 2.5 min (36 atoms, 48 k-points, cell with vacuum) on 16 vCPUs (AMD EPYC), summing to 7.6 min.", "r²SCAN single point, 3 runs (6 atoms, spin-polarised): from 17 s (1,296 k-points) to 66 s (1,536 k-points) on 4 vCPUs (AMD EPYC), summing to 2.3 min.", "Together these used 4.8 vCPU-hours.", "These runs were for 5 cuts of its faces together."]}}